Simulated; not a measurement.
{"formula": "MgZnO2", "space_group": "Pmc2_1", "property": "a dopant's or impurity's charge states, levels and formation energy", "of": {"defect": "Zr on Zn's site"}, "series": ["Guests on Zn's site in MgZnO2 (Pmc2_1)", "Zr on Zn's site in different crystals"], "results": {"r²SCAN": {"method": {"name": "r²SCAN supercell at one k-point, searched from several starting structures in PBEsol, corrected for its size, and set against HSE06's band edges, with the energies of the states that are stable or nearly so from a larger supercell of 160 atoms", "program": "VASP 6.6.1 for the supercells and the alignment of the band edges, and our DFT code for the host's permittivities, gap in HSE06 and competing phases, with our own scripts for the search, the relaxations and the size correction", "known_error": "As it's run here, against 33 measured levels of 4d and 5d metals on a site (21 in Si or Ge), this method was 0.18 eV off on average, or 14% of the gap (35% at worst), and mostly too high, where guessing mid-gap is 26% off. Any that it didn't find in the gap (5) count as at its edge. That passed our mark. The tests of the method as it's run here weren't blind: the calculation, and our rules for which values count, were refined after results on those cases had been seen, though nothing was fitted to them. Formation energies were checked only for 8 interstitial 3d metals in Si, and were 0.43 eV (16%) from measured ones on average, and mostly too low.", "formation_energies": "They are VASP's, all lowered by 0.06 eV, which is our DFT code's difference from it on single points at a charge of +2, each with its own elements. That is because VASP's PAW files here are lighter."}, "values": {"host_band_gap_in_HSE06_eV": 3.87, "stable_charges": [2, 1], "further_charges_may_be_stable": true, "transition_levels": [{"charges": "+2/+1", "above_valence_band_eV": null, "below_conduction_band_eV": null}], "formation_energy_with_fermi_level_at_valence_band_top_eV": {"+2": -4.13, "+1": null}, "formation_energy_with_fermi_level_in_mid_gap_eV": -0.27, "growth_for_these_energies": {"favours_the_defect": "most", "chemical_potentials_from_elements_at_0_K_eV": {"Zr": -4.68, "Zn": 0.0}, "in_equilibrium_with": ["the phases into which the crystal would decompose, in its place", "elemental Zn", "solid ZnO from the Materials Project", "solid ZrO₂ from the Materials Project"]}}, "bader_charges": {"method": "Bader's partition of r²SCAN's density in our DFT code, on VASP's structures and spins, in units of e. They are usually much smaller than formal charges.", "by_the_cell's_charge": {"+2": {"guest": 2.55, "atom_that_it_replaces": 1.27, "nearest_neighbours": [{"element": "O", "count": 4, "mean_charge": -1.45, "in_the_perfect_crystal": -1.5}]}}}, "second_code": {"method": "Our DFT code repeated the stable states in r²SCAN as single points on VASP's structures and spins, with its own PAW files and its own energies of the elements. It then searched each for a lower electronic state, with the spin free and the atoms held. The structures, the band edges, any change in a larger supercell and any hydrogen-like estimate are taken from the first calculation, so those aren't checked.", "formation_energy_from_the_elements_in_mid_gap": {"VASP_eV": -4.89, "dft_eV": -4.94, "difference_as_percent": -1.1}, "search_by_charge": {"+2": "It found no state more than 0.05 eV lower."}}}, "HSE06": {"method": {"name": "HSE06 supercell at one k-point, with the atoms relaxed from where r²SCAN left them after a search in PBEsol, and corrected for its size, with r²SCAN's changes of energy in a larger supercell of 160 atoms", "program": "Our DFT code, after the semilocal runs in VASP 6.6.1, with our own scripts for the search, the relaxations and the size correction", "known_error": "As it's run here, against 33 measured levels of 4d and 5d metals on a site (21 in Si or Ge), this method was 0.12 eV off on average, or 10% of the gap (32% at worst), and mostly too high, where guessing mid-gap is 26% off. Any that it didn't find in the gap (6) count as at its edge. That passed our mark. The tests of the method as it's run here weren't blind: the calculation, and our rules for which values count, were refined after results on those cases had been seen, though nothing was fitted to them."}, "values": {"host_band_gap_eV": 3.87, "stable_charges": null, "transition_levels": [{"charges": "+2/+1", "above_valence_band_eV": null, "below_conduction_band_eV": null}, {"charges": "+1/0", "above_valence_band_eV": null, "below_conduction_band_eV": null}]}}, "DD-RSH-CAM": {"method": {"name": "DD-RSH-CAM supercell at one k-point, with the atoms relaxed from where r²SCAN left them after a search in PBEsol, and corrected for its size, with r²SCAN's changes of energy in a larger supercell of 160 atoms", "program": "Our DFT code, after the semilocal runs in VASP 6.6.1, with our own scripts for the search, the relaxations and the size correction", "known_error": "As it's run here, against 31 measured levels of 4d and 5d metals on a site (21 in Si or Ge), this method was 0.17 eV off on average, or 13% of the gap (32% at worst), and mostly too high, where guessing mid-gap is 25% off. Any that it didn't find in the gap (6) count as at its edge. That passed our mark. It gave no value for 2 more. The tests of the method as it's run here weren't blind: the calculation, and our rules for which values count, were refined after results on those cases had been seen, though nothing was fitted to them."}, "values": {"host_band_gap_eV": 5.73, "stable_charges": null, "transition_levels": [{"charges": "+2/+1", "above_valence_band_eV": null, "below_conduction_band_eV": null}, {"charges": "+1/0", "above_valence_band_eV": null, "below_conduction_band_eV": null}]}}}, "agreement": "This defect has settled charges or levels only in r²SCAN, so no other functional confirms them.", "formation_energy_from_the_elements_in_mid_gap": {"about": "The guest comes from its element at 0 K, and any atom that it replaces returns to its own, so no compound limits their chemical potentials. The Fermi level is in the middle of HSE06's gap, and each method has its own lowest charge there. The elements have r²SCAN's structures and magnetic orders in each method, but for weak moments and moves worth under 0.05 eV, and any change that r²SCAN found in a larger supercell is added in each. Unless it's noted otherwise, the r²SCAN and rev-vdW-DF2 values are VASP's, shifted by our DFT code's difference from it on single points in r²SCAN. The HSE06 value comes from the same code and supercells as its levels, with no dispersion forces. The rev-vdW-DF2 value comes from single points in VASP on r²SCAN's structures and spins, at each charge within 0.5 eV of the lowest in r²SCAN. HSE06's and rev-vdW-DF2's formation energies haven't been checked against measurements. HSE06's value rests on elemental Zr, and a hybrid is poorly suited to a metal with partly filled d bands.", "r²SCAN": {"program": "VASP, shifted towards our DFT code", "charge": 2, "energy_eV": -4.94}, "HSE06": {"program": "our DFT code", "charge": 2, "energy_eV": -4.88, "by_charge_with_fermi_level_at_valence_band_top_eV": {"+2": -8.75}}, "rev-vdW-DF2": {"program": "VASP, shifted towards our DFT code", "charge": 2, "energy_eV": -4.72}, "agreement": {"on_the_sign": "they agree", "spread_eV": 0.22, "spread_as_percent_of_the_mean_size": 5}}, "explaining_quantities": {"about": "These are for the first supercell, and the charges that came out stable, except those whose energy is only an estimate. Each functional relaxes from the last one's structure, and stops once it's predicted to gain under 8 meV more (16 in r²SCAN, after its first step), so distances may be a few hundredths of an Å off its own minimum, or still the last one's. One k-point can split bonds that should be equal, by as much as 6% for a soft centre in a narrow gap, and so a splitting of that size doesn't show a real distortion. A guest's move off its site may be false too. Orbitals are Kohn–Sham ones at the supercell's one k-point, which misses the band edges, and count from that functional's own valence-band top with no correction for the cell's charge, so they aren't transition levels. The nearest atoms needn't all be bonded.", "host_band_edges_on_r²SCAN's_structure_with_the_mean_potentials_aligned": {"r²SCAN": {"valence_band_top_eV": 0.0, "conduction_band_bottom_eV": 2.66}, "HSE06": {"valence_band_top_eV": -0.92, "conduction_band_bottom_eV": 2.95}}, "host_static_permittivity_in_r²SCAN_principal_values": [6.5, 6.9, 7.7], "r²SCAN": {"moments_and_shares": "within VASP's atomic spheres", "nearest_atoms_of_the_replaced_atom_Å": {"O": [1.97, 1.98, 1.98, 1.99]}, "by_charge": {"+2": {"no_atom_moved_in_this_functional": true, "nearest_atoms_Å": {"O": [1.98, 1.98, 1.98, 2.01]}, "guest_off_its_site_Å": 0.1, "largest_move_of_a_host_atom_Å": 0.21, "the_cell's_moment_μB": 0, "highest_filled_orbital": {"eV": -0.15, "percent_on_the_guest": 0}, "lowest_empty_orbital": {"eV": 3.36, "percent_on_the_guest": 2}}}}, "HSE06": {"moments_and_shares": "Hirshfeld's and Voronoi's, in our DFT code", "nearest_atoms_of_the_replaced_atom_Å": {"O": [1.97, 1.98, 1.98, 1.99]}, "by_charge": {"+2": {"is_settled": false, "nearest_atoms_Å": {"O": [1.97, 1.97, 1.97, 1.99]}, "guest_off_its_site_Å": 0.11, "largest_move_of_a_host_atom_Å": 0.2, "the_cell's_moment_μB": 0, "highest_filled_orbital": {"eV": -0.16, "percent_on_the_guest": 0}, "lowest_empty_orbital": {"eV": 4.58, "percent_on_the_guest": 2}}}}, "DD-RSH-CAM": {"moments_and_shares": "Hirshfeld's and Voronoi's, in our DFT code", "nearest_atoms_of_the_replaced_atom_Å": {"O": [1.98, 1.98, 1.98, 1.99]}, "by_charge": {"+2": {"is_settled": false, "nearest_atoms_Å": {"O": [1.96, 1.96, 1.96, 1.98]}, "guest_off_its_site_Å": 0.1, "largest_move_of_a_host_atom_Å": 0.19, "the_cell's_moment_μB": 0, "highest_filled_orbital": {"eV": -0.21, "percent_on_the_guest": 0}, "lowest_empty_orbital": {"eV": 6.44, "percent_on_the_guest": 2}}}}}, "structure": {"host": {"relaxed_in": "r²SCAN", "relaxed_by": "our DFT code", "cell": {"a": 3.265, "b": 5.614, "c": 5.153}, "sites": [["Mg", "2a", 0, 0.1706, 0], ["Zn", "2b", 0.5, 0.333, 0.5002], ["O", "2a", 0, 0.1638, 0.6163], ["O", "2b", 0.5, 0.3324, 0.1146]], "starting_structure": "an ordered model of a disordered alloy, made by putting other elements into a structure from the Materials Project or the Crystallography Open Database and relaxing it with the learned potential PET-OMat"}, "defect_in_r²SCAN": {"supercell_vectors_Å": [[-6.529, 5.614, 5.153], [-6.529, 5.614, -5.153], [-6.529, -5.614, 5.153]], "the_16_nearest_atoms_from_the_guest_by_charge_Å": {"+2": [["O", -1.64, -0.97, 0.52], ["O", 0.0, 1.93, 0.47], ["O", 1.65, -0.97, 0.52], ["O", 0.0, -0.04, -2.01], ["O", 0.0, -0.02, 2.85], ["Zn", 0.0, 1.95, 2.57], ["Mg", -1.7, -0.97, 2.56], ["Mg", 1.7, -0.97, 2.56], ["Mg", 1.68, 2.88, -0.11], ["Mg", -1.68, 2.88, -0.11], ["Mg", -1.67, -2.9, -0.12], ["Mg", 1.67, -2.91, -0.12], ["Zn", 0.0, 1.94, -2.75], ["Zn", -3.36, 0.02, -0.13], ["Zn", 3.36, 0.02, -0.12], ["Mg", -1.65, -0.95, -2.78]]}}}, "notes": {"on all the methods": ["Charges from +2 to 0 were calculated, in a supercell of 64 atoms whose images lie 10.0 Å apart. There, at one mean-value k-point, away from Γ, VASP relaxed 24 defect structures with PBEsol, and then, with r²SCAN, the best at each charge that the defect held. A relaxation stops, often at its first step in the second functional, once it is predicted to gain under 4 meV more in the first or 8 meV in the second (16 after its first step), and that gain is counted. One that runs out of steps may have up to 50 meV left. The size correction (after Kumagai and Oba) uses a static permittivity of 6.5 to 7.7 by axis. Of the structures in PBEsol, 12 began from random distortions, at a charge of +2. Where PBEsol left other forms near the best there, the lowest few were relaxed in r²SCAN too. That stage found no clearly lower state that is counted.", "Only the nearest neighbours are listed, so longer bonds may be left out.", "Every value leaves out spin–orbit coupling, which in r²SCAN hardly changes the host's gap.", "The host was relaxed with its symmetry kept. On a coarser k-mesh that both codes took, VASP's gap with the supercell's PAW files differs from our DFT code's in HSE06 by −0.040 eV (−1.0%), and in DD-RSH-CAM by −0.059 eV (−1.0%). The conduction-band bottom is set by our DFT code's gap, so depths below it from VASP's cells would change by as much against VASP's own.", "DD-RSH-CAM's share of exact exchange comes from the electronic permittivity in r²SCAN, and wasn't made self-consistent. Fitted to the screening in the random-phase approximation on r²SCAN's bands, its inverse range is 1.39 Å⁻¹.", "The search can still miss a lower structure. In 91 settled defects of a random sample, twelve further random starting structures at each charge that they held lowered the least energy at some Fermi level by over 0.1 eV in 11, in r²SCAN's first supercell. The median of those falls was 0.4 eV (17% of the gap), and the largest 1.9 eV. Counting unstable charges too, 27 of 424 states fell by over 0.1 eV. This record's values include no such further random structures.", "To scale any error here, 0.1 eV is 2.6% of this crystal's gap in HSE06. The tests and other runs of ours that the methods' notes cite mostly used earlier builds of the programs."], "on r²SCAN": ["Aligned by the mean electrostatic potential, HSE06's valence-band top lies 0.92 eV below r²SCAN's, and its conduction-band bottom 0.29 eV above r²SCAN's, whose gap is 2.66 eV with the supercell's settings. Unless it is said below, a deep level stays put while those edges move, so its depth changes by that edge's shift.", "With r²SCAN, VASP also relaxed the states that are stable or nearly so in a larger supercell, of 160 atoms whose images lie 13.1 Å apart, and corrected them likewise. That changed their energies by −0.06 eV at +2. The results include those changes, while the structures are the first cell's. Any other charge takes the change of the nearest one that was repeated. Counting from the valence-band top, the first cell alone gave (+2/+1) not settled; (+1/0) not settled.", "The level (+2/+1) isn't settled: at a charge of +1, no state was found that holds its electron, but with a calculated band mass of 0.3 free-electron masses that would be bound too tightly for a hydrogen-like model. It isn't known whether the defect can turn negative.", "At a charge of +2, it has 4 O at 1.98 to 2.01 Å, where Zn had 4 O at 1.98 Å.", "These energies put the crystal 51 meV per atom above its competing phases of other formulas, so it is taken as level with them, which narrows the chemical potentials' range or fixes them.", "Where Zr has a partly filled d or f shell, its levels are less sure, since r²SCAN misplaces such a shell.", "These further numbers aren't settled. With a calculated band mass of 0.3 free-electron masses, a hydrogen-like model would bind the electron at a charge of +1 by roughly 0.34 eV, though it doesn't hold for so tight an orbit.", "Whether a charge more negative than +1 is stable isn't known, since that turns on an energy that this method can't give.", "These numbers aren't settled, and are only for information. With the Fermi level at the valence-band top, the formation energy came out at −0.52 eV or less at a charge of +1 and 3.27 eV or less at 0. A bound isn't a run's energy, but that of the next charge with a weakly bound carrier added.", "O₂ is taken as no richer than at 1000 K and 1 bar, and all else is at 0 K. With the Fermi level less than 2.07 eV above the valence-band top its energy is below zero, so it would form until it had pushed the Fermi level back. No growth is in equilibrium with so unstable a crystal. ", "The size correction reaches 1.7 eV in the first supercell, so the energy at a charge of +2 is less sure. HSE06 often makes so wide a gap too narrow, by a few tenths of an eV or, in the widest, by over 2 eV, so levels may lie further from one edge or both than is given, and one just inside the true gap may be missed. The edges' error also passes into the formation energies of charged states, and of those with a shallow or localised carrier.", "The chemical potentials rest on energies at 0 K in r²SCAN, by our DFT code, of the elements, the host and any competing phases, each relaxed within its symmetry and searched for lower magnetic states in small cells. Those phases were picked from lists of known and predicted crystals by earlier calculations and learned potentials' estimates, so one may have been missed. Unmeasured cells that seem to be only the host with a little of the guest weren't counted."], "on HSE06": ["Our DFT code then relaxed the perfect cell and two of the defect's structures in HSE06, on the same lattice. The perfect cell's atoms moved by up to 0.01 Å, which gained 0.01 eV, and the defect's structures were given the same moves beforehand. The valence-band top and the gap of 3.87 eV are HSE06's by our DFT code for the crystal's own cell, whose atoms were relaxed likewise, but on a k-mesh and with its symmetry kept. That hardly changed the gap.", "At each structure's end our DFT code searched for a lower electronic state, with the net spin free. The atoms were held in that search, so it can miss a state that is lower only once they have moved. For the states that count it found none more than 0.03 eV lower.", "With r²SCAN, VASP also relaxed the states that are stable or nearly so in a larger supercell, of 160 atoms whose images lie 13.1 Å apart, and corrected them likewise. That changed their energies by −0.06 eV at +2. HSE06 wasn't run in that cell, and its energies at those charges are given the same changes. Any other charge takes the change of the nearest one that was repeated.", "As the Fermi level rises through the gap, the defect's charge seems to go from +2 to +1, then 0. (+2/+1) isn't settled: at a charge of +1, no state was found that holds its electron, but with a calculated band mass of 0.3 free-electron masses that would be bound too tightly for a hydrogen-like model. (+1/0) isn't settled: at a charge of +1, no state was found that holds its electron, but with a calculated band mass of 0.3 free-electron masses that would be bound too tightly for a hydrogen-like model. It isn't known whether the defect can turn negative.", "Counting from the valence-band top, the study from r²SCAN's energies, in the same gap, has (+2/+1) not settled; (+1/0) not settled. Not all of that study's levels are settled.", "At a charge of +2, it has 4 O at 1.98 Å, where Zn had 4 O at 1.98 Å.", "In HSE06 some of the charge is in a band at a charge of +1, so that state is left out.", "The defect's own relaxation in HSE06 gained 0.02 eV at +2.", "Where Zr has a partly filled d or f shell, its levels are less sure, since its starting structures and spins come from semilocal functionals, and a hybrid too can misplace such a shell.", "These further numbers aren't settled. A state at a charge of +1 isn't counted, since some of the charge is in a band. If it is counted, then by HSE06's own states, at +2 and +1, (+2/+1) lies 0.11 eV below the conduction-band bottom. The energy of so spread an electron depends on the cell. At its one k-point, the perfect crystal's lowest empty level lies 0.88 eV above the conduction-band bottom, and the electron gains up to 0.17 eV by exchange with itself.", "HSE06 often makes so wide a gap too narrow, by a few tenths of an eV or, in the widest, by over 2 eV, so levels may lie further from one edge or both than is given, and one just inside the true gap may be missed."], "on DD-RSH-CAM": ["Our DFT code then relaxed the perfect cell and two of the defect's structures in DD-RSH-CAM, on the same lattice. The perfect cell's atoms moved by up to 0.01 Å, which gained 0.01 eV, and the defect's structures were given the same moves beforehand. The valence-band top and the gap of 5.73 eV are DD-RSH-CAM's by our DFT code for the crystal's own cell, whose atoms were relaxed likewise, but on a k-mesh and with its symmetry kept. That widened the gap by 0.01 eV. DD-RSH-CAM's share of exact exchange falls from 100% at short range to 30% at long range, which is the inverse of the crystal's electronic permittivity, and is half way between at 0.3 Å.", "At each structure's end our DFT code searched for a lower electronic state, with the net spin free. The atoms were held in that search, so it can miss a state that is lower only once they have moved. For the states that count it found none more than 0.03 eV lower.", "With r²SCAN, VASP also relaxed the states that are stable or nearly so in a larger supercell, of 160 atoms whose images lie 13.1 Å apart, and corrected them likewise. That changed their energies by −0.06 eV at +2. DD-RSH-CAM wasn't run in that cell, and its energies at those charges are given the same changes. Any other charge takes the change of the nearest one that was repeated.", "As the Fermi level rises through the gap, the defect's charge seems to go from +2 to +1, then 0. (+2/+1) isn't settled: at a charge of +1, no state was found that holds its electron, but with a calculated band mass of 0.3 free-electron masses that would be bound too tightly for a hydrogen-like model. (+1/0) isn't settled: at a charge of +1, no state was found that holds its electron, but with a calculated band mass of 0.3 free-electron masses that would be bound too tightly for a hydrogen-like model. It isn't known whether the defect can turn negative.", "Counting from the valence-band top, the study from r²SCAN's energies, in HSE06's gap of 3.9 eV, has (+2/+1) not settled; (+1/0) not settled. Not all of that study's levels are settled.", "At a charge of +2, it has 4 O at 1.97 Å, where Zn had 4 O at 1.98 Å.", "In DD-RSH-CAM some of the charge is in a band at a charge of +1, so that state is left out.", "The defect's own relaxation in DD-RSH-CAM gained 0.05 eV at +2.", "Where Zr has a partly filled d or f shell, its levels are less sure, since its starting structures and spins come from semilocal functionals, and a hybrid too can misplace such a shell.", "These further numbers aren't settled. A state at a charge of +1 isn't counted, since some of the charge is in a band. If it is counted, then by DD-RSH-CAM's own states, at +2 and +1, (+2/+1) lies 0.55 eV below the conduction-band bottom. The energy of so spread an electron depends on the cell. At its one k-point, the perfect crystal's lowest empty level lies 0.90 eV above the conduction-band bottom, and the electron gains up to 0.57 eV by exchange with itself.", "In our tests on oxides of Zn, Cd or main-group metals, DD-RSH-CAM's gap was usually wider than the measured one, in nine of them by 0.7 eV on average. So this gap may be too wide, and levels may lie nearer one edge or both than is given."]}, "run_times": ["HSE06 single point, with a search for lower states, in our DFT code (64 atoms): 159 s on 8 vCPUs (AMD EPYC).", "HSE06 relaxation, with a search for lower states, in our DFT code, 3 runs (64 atoms): 133 to 366 s each on 8 vCPUs (AMD EPYC).", "HSE06 band edges of the host in our DFT code (8 atoms): 12 s on 16 vCPUs (AMD EPYC).", "HSE06 relaxation of the host's own cell in our DFT code (8 atoms): 16 s on 8 vCPUs (AMD EPYC).", "HSE06 band edges of the host in our DFT code (8 atoms): 24 s on 8 vCPUs (AMD EPYC).", "DD-RSH-CAM single point, with a search for lower states, in our DFT code (64 atoms): 240 s on 8 vCPUs (AMD EPYC).", "DD-RSH-CAM relaxation, with a search for lower states, in our DFT code, 3 runs (64 atoms): 191 to 619 s each on 8 vCPUs (AMD EPYC).", "DD-RSH-CAM band edges of the host in our DFT code (8 atoms): 14 s on 16 vCPUs (AMD EPYC).", "DD-RSH-CAM relaxation of the host's own cell in our DFT code (8 atoms): 81 s on 8 vCPUs (Intel Xeon).", "DD-RSH-CAM band edges of the host in our DFT code (8 atoms): 54 s on 8 vCPUs (Intel Xeon).", "HSE06 single point of a reference in our DFT code, 2 runs (2 atoms): 28 to 41 s each on 8 vCPUs (AMD EPYC).", "r²SCAN single point, with a search for lower states, in our DFT code, 2 runs (64 atoms): 29 to 99 s each on 8 vCPUs (AMD EPYC, Intel Xeon).", "r²SCAN single point of a reference in our DFT code, 2 runs (2 atoms): 6 to 8 s each on 8 vCPUs (AMD EPYC)."]}